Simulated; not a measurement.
{"formula": "FeNi3", "space_group": "P6_3/mmc", "property": "surface energy and work function", "of": {"face": "(1 0 -1 1)", "termination": "2 Ni, with FeNi at 0.98 Å beneath it as cut"}, "method": {"name": "r²SCAN on a slab", "program": "dft", "known_error": "In our r²SCAN tests on four faces of Fe and Ni, work functions were 0.25 to 1.0 eV too low, and Fe's mean surface energy matched measurement; other magnets' are untested."}, "notes": ["The slab was started in the crystal's magnetic order, and no other was tried at the face.", "The surface stress is rough: in our test on one face of a metal, it went from 0.8 to 1.9 N/m with the mesh and the thickness.", "The moments are sizes, for each element's outermost atoms, however deep those lie. Each is within a sphere whose radius is about 0.4 of its atom's shortest bond, so a change in that bond at the face changes the value by that alone.", "The slab is bare and stoichiometric. A learned potential (PET-OMat) chose its cut and starting positions, from which r²SCAN relaxed it. A reconstruction may have been missed, and no other thickness was tried.", "The remaining notes are on the crystal's structure and ground state.", "r²SCAN puts the magnetic metals Cr, Fe and Co too low in energy beside many of their compounds, so one that has been made can seem unstable, most of all where that element is among its competing phases.", "r²SCAN can give a metal moments that are too large, or that the real one lacks, and can choose the wrong order."], "values": {"surface_energy_J_per_m2": 2.61, "work_function_eV": 4.46, "tensile_surface_stress_averaged_over_directions_N_per_m": 2.1, "outer_atoms_move_out_from_slab_middle_A": {"Ni": -0.12}, "moment_within_spheres_of_topmost_atoms_μB": {"Ni": 0.89, "Fe": 3.2}, "their_moment_within_spheres_in_the_crystal_μB": {"Ni": 0.81, "Fe": 3.17}}, "structure": {"cell": {"a": 4.977, "c": 4.04}, "sites": [["Fe", "2c", "1/3", "2/3", 0.25], ["Ni", "6h", 0.8352, 0.6704, 0.25]], "relaxed_in": "r²SCAN", "starting_structure": "a calculated one from the Alexandria database", "slab": {"atoms": 32, "thickness_A": 11.8, "surface_cell": {"a": 4.98, "b": 6.41, "gamma": 67.2}}}, "ground_state": {"method": "r²SCAN", "program": "dft", "energy_above_hull_meV_per_atom": 21, "magnetic_order": "ferromagnetic"}, "notes_on_the_results": {"notes": ["The cut breaks 34.0 Fe–Ni (2.49 Å) and 34.0 Ni–Ni (2.47 to 2.52 Å) bonds per nm², for the two new faces together.", "Another cut of this face gives 2.67 J/m².", "The remaining notes are on the crystal's structure and ground state.", "The crystal lies 21 meV per atom above another structure of this formula, a measured one (COD 9013941) in space group Pm-3m."]}, "run_times": {"this_property": ["The learned potential PET-OMat, first guess at the structure, which DFT may not use (8 atoms): 9 s on 4 vCPUs (AMD EPYC).", "The learned potential PET-OMat, screening and relaxations of candidate slabs, 3 runs (at most 96 atoms): from 46 s (1 face) to 71 s (12 faces) on 16 vCPUs, summing to 2.8 min.", "r²SCAN relaxation in a fixed cell, 5 runs (spin-polarised, cell with vacuum, 4 steps): from 42 s (24 atoms, 64 k-points) to 3.0 min (32 atoms, 64 k-points) on 16 vCPUs (Intel Xeon), summing to 10 min.", "r²SCAN single point, 8 runs (spin-polarised): from 10 s (8 atoms, 2,057 k-points) to 2.1 min (32 atoms, 121 k-points, cell with vacuum) on 16 vCPUs, summing to 8.4 min.", "Together these used 5.7 vCPU-hours.", "These runs were for 5 cuts of its faces together."]}}